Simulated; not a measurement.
{"formula": "Ba3CaSb2O9", "space_group": "C2/c", "property": "large polarons", "method": {"name": "r²SCAN, by Fröhlich's model and Feynman's solution of it, from the band masses, the Born charges and the vibrations at Γ", "program": "dft", "known_error": "In our tests on six simple semiconductors and halides, the electrons' coupling lay within 20% of the value that follows from measurements in five (listed by Devreese, arXiv:cond-mat/0004497) and was half of it in CuCl (whose measured phonon we took from memory), and holes, edges of d or f bands and compounds of Pb, Bi or Po weren't tested."}, "notes": ["Spin–orbit coupling is left out. Where an edge is made of the levels of Sb, other than s levels, it can change that carrier's mass severalfold, and the other values change with the mass.", "Masses are in electron masses, at the polar phonons' energy from each band edge, and α is the Fröhlich coupling. The model leaves out short-range forces, which can trap a carrier whatever its α.", "Here k is in the reciprocal vectors of the cell that is given.", "The remaining notes are on the crystal's structure and ground state.", "The gap in r²SCAN is typically 20 to 30% too narrow, by our tests."], "caution": "Some of these results are doubtful; see the notes after them.", "structure": {"cell": {"a": 6.023, "b": 10.402, "c": 14.898, "beta": 92.04}, "sites": [["Ba", "4e", 0, 0.0066, 0.25], ["Ba", "8f", 0.0094, 0.3331, 0.5917], ["Ca", "4a", 0, 0, 0], ["Sb", "8f", 0.0201, 0.3339, 0.1544], ["O", "4e", 0, 0.4803, 0.25], ["O", "8f", 0.0448, 0.1729, 0.0914], ["O", "8f", 0.1939, 0.4111, 0.4285], ["O", "8f", 0.2165, 0.2624, 0.2632], ["O", "8f", 0.2217, 0.0888, 0.8964]], "relaxed_in": "r²SCAN", "starting_structure": "a measured one from the Crystallography Open Database"}, "values": {"electron_frohlich_coupling": 2.79, "electron_polaron_binding_meV": 130, "electron_polaron_mass_m_e": 0.83, "hole_frohlich_coupling": null, "hole_polaron_binding_meV": null, "hole_polaron_mass_m_e": null, "mean_longitudinal_polar_phonon_meV": 45}, "ground_state": {"method": "r²SCAN", "program": "dft", "energy_above_hull_meV_per_atom": 0, "magnetic_order": "none"}, "notes_on_the_results": {"notes": ["ε∞ is 3.61 and ε₀ is 19.2, and 1/ε∞ − 1/ε₀, as a mean over directions, is 0.225. The longitudinal polar modes that screen most lie between 18 and 92 meV. One mean stands for them only roughly.", "Electrons, at Γ: the conductivity mass is 0.47, and α uses ⟨√m⟩² = 0.46. Summed over the polar modes, α is 2.79, and with a mean phonon of 45 meV the length √(ħ/2mω) is 13.7 Å. The polaron is bound by 130 meV, and its mass is 0.83.", "Holes, at Γ: the conductivity mass is 5.8, and α uses ⟨√m⟩² = 4.2. Summed over the polar modes, α is 8.40, and with a mean phonon of 45 meV the length √(ħ/2mω) is 4.5 Å. The polaron is bound by 465 meV, and its mass is 270. The polaron's binding and mass are unsure, since so strongly coupled a carrier may well trap itself and hop, which a large polaron's model doesn't describe. None of these numbers for the holes counts as a value, since in r²SCAN another valley at the zone-boundary point k = (0.5, 0.5, 0), or a flat stretch of the band, lies within 0.05 eV of their edge, and the model leaves that out.", "Each band within 0.12 eV of an edge is calculated out to 0.4 Å⁻¹ from it, and interpolated smoothly between the calculated directions. The conductivity mass is from the carriers' mean squared speed in those bands, by Boltzmann's weights. Their kT is set to two fifths of the phonons' energy, so that a parabolic band's current would be carried at that energy.", "For the coupling and the range of masses, a band is taken as a parabola in each direction, which understates α and the polaron's mass where it flattens further out. Where it doesn't reach the phonons' energy, the parabola is fitted where it comes nearest to that, and is rough. In the coupling, a split-off band counts by its Boltzmann factor at 300 K, or is left out if it's over 0.04 eV away and flat in some direction. A polaron's mass is the conductivity mass times the factor that Feynman's whole solution gives for the ellipsoid that best fits its band.", "The lowest vibration at Γ, at 13 cm⁻¹, is too near zero to tell whether the crystal would distort."]}, "run_times": {"this_property": ["r²SCAN DFPT Γ-point phonons, permittivity and Born charges with their ground state (30 atoms, 24 k-points, further k-points of its own for the field's response): 1.9 min on 16 vCPUs (AMD EPYC).", "r²SCAN single point with band energies, 4 runs (30 atoms, 24 k-points): from 12 s (bands at 27 k-points) to 31 s (bands at 105 k-points) on 16 vCPUs (AMD EPYC), summing to 73 s.", "Together these used 49 vCPU-minutes."]}}